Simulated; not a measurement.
{"material": "amorphous W₆₈Y₂₀Al₁₂", "nominal_atomic_percent": {"Al": 12.0, "W": 68.0, "Y": 20.0}, "how_its_cells_were_made": "The learned potential PET-MAD-S 1.6 cooled 6 melts of about 100 atoms (starting temperature 3000 to 3600 K) at 33 to 39 K/ps, with its pressure corrected to DFT's, to 45% of their starting temperature, and then to 300 K in a few ps. VASP, in r²SCAN at one k-point, without spin, then relaxed each glass's atoms and volume at 0 K. So fast a quench leaves more disorder than a real glass has, and the composition may really crystallise or unmix.", "caution": "Some of these results are doubtful; see the notes after them.", "cell": "Number 5 of 6. One cell's values scatter about the glass's.", "atoms_in_the_cell": {"Al": 12, "W": 68, "Y": 20}, "structure": {"method": "A learned potential's quench, relaxed in r²SCAN by VASP.", "cubic_cell_side_angstrom": 12.386, "positions_angstrom": {"Al": [[2.65, 0.65, 4.41], [4.22, 11.03, 3.72], [8.29, 9.05, 1.65], [9.79, 9.15, 6.96], [8.15, 11.57, 2.97], [10.45, 10.18, 9.19], [2.58, 3.6, 8.41], [4.86, 10.47, 1.12], [2.03, 10.51, 12.3], [9.35, 9.49, 11.5], [3.23, 9.19, 8.07], [11.6, 8.17, 0.13]], "W": [[9.08, 4.35, 7.82], [1.2, 2.58, 11.98], [7.32, 6.15, 9.56], [11.47, 9.57, 4.66], [11.44, 2.79, 1.98], [6.24, 0.54, 8.83], [9.06, 4.19, 10.55], [1.37, 0.57, 10.35], [3.79, 8.15, 0.18], [3.86, 1.85, 9.99], [1.86, 4.31, 1.57], [11.32, 0.36, 9.06], [5.49, 7.41, 7.56], [9.1, 1.69, 9.22], [5.67, 0.55, 11.51], [10.84, 7.55, 2.59], [1.21, 3.13, 4.09], [10.02, 12.14, 11.33], [10.26, 1.59, 6.64], [8.64, 11.67, 7.83], [4.15, 3.7, 3.12], [4.01, 5.02, 6.54], [6.84, 3.14, 9.59], [8.25, 6.93, 3.32], [3.42, 2.75, 5.5], [0.86, 7.66, 4.23], [12.32, 5.32, 3.24], [3.2, 0.51, 0.01], [1.07, 9.33, 2.12], [6.37, 9.62, 3.51], [2.63, 5.66, 3.89], [6.08, 7.67, 1.69], [9.57, 0.86, 1.27], [7.92, 1.65, 11.67], [4.68, 7.7, 10.05], [7.87, 8.81, 9.13], [7.72, 11.28, 10.23], [8.98, 9.16, 4.33], [4.14, 5.92, 1.61], [7.29, 9.47, 6.31], [0.24, 0.28, 0.56], [7.76, 2.22, 6.87], [8.07, 6.98, 6.88], [3.5, 8.45, 3.04], [5.77, 6.01, 11.73], [2.86, 6.47, 8.4], [2.22, 11.65, 2.22], [9.31, 11.6, 5.39], [7.54, 11.3, 0.39], [4.84, 4.88, 9.33], [3.04, 7.46, 5.88], [11.49, 11.26, 6.82], [8.77, 3.48, 0.83], [2.16, 1.84, 2.04], [0.87, 10.92, 8.9], [4.78, 9.45, 5.72], [12.05, 10.6, 11.22], [8.36, 4.68, 5.09], [5.86, 10.25, 8.25], [11.03, 3.51, 4.88], [1.47, 6.92, 1.46], [6.05, 3.35, 5.03], [9.8, 4.86, 2.71], [6.86, 4.81, 2.39], [6.59, 8.79, 11.6], [5.0, 2.54, 7.58], [6.58, 4.8, 7.2], [10.91, 2.23, 11.59]], "Y": [[6.16, 12.37, 5.67], [10.34, 6.94, 9.43], [0.35, 8.38, 7.39], [11.59, 5.14, 0.03], [0.83, 1.51, 6.89], [4.18, 10.75, 10.5], [10.73, 10.59, 1.74], [1.81, 10.35, 5.28], [0.91, 5.09, 6.41], [3.43, 12.22, 7.59], [4.91, 3.27, 0.09], [10.59, 6.54, 5.5], [11.86, 3.56, 9.11], [8.67, 6.58, 0.15], [2.56, 5.31, 11.17], [11.92, 0.43, 3.88], [1.45, 8.21, 10.59], [5.67, 6.6, 4.56], [8.64, 2.06, 3.72], [5.58, 0.95, 2.23]]}}, "density": {"method": "The volume that VASP's r²SCAN gave after the learned potential's quench.", "known_error": "Against 31 measured amorphous metals it was 3% high on average, and its root-mean-square error in a change was 9%.", "g_per_cm3": 12.8}, "resistivity": {"method": "Calculated by the Kubo–Greenwood formula, in r²SCAN without spin, by our plane-wave PAW DFT code, at 500 eV on a shifted 3×3×3 mesh. The formula's delta function is broadened to a half-width of 0.1 eV at 1/e of its height. The conductivity is averaged over the axes. The structure is VASP's relaxed one, with no thermal motion, so the temperature enters only by the Fermi function. Spin–orbit coupling, localisation beyond the cell, and a real sample's impurities, voids and surfaces are left out.", "known_error": "It narrowly missed our bar on 93 measured amorphous metals with under 40% of Mn, Fe and Co. It was about 10% low on average, and the root-mean-square error of the logarithm was 26% (32% among films), against 53% for one constant. By a split made afterwards, the 71 that are based on transition metals give 21% against 28%, with 83% of clearly different pairs in the right order, where our bar is 85%. All ten that measure over 300 µΩ cm came out at 0.4 to 0.7 of that. Only one of the 93 held nitrogen, and none was a boride or phosphide of an early transition metal.", "cautions": ["Some of these results are doubtful; see the notes after them."], "at_300_k_microohm_cm": 205.0, "at_other_broadenings_microohm_cm": {"0.05 eV": 212.0, "0.2 eV": 189.0, "0.4 eV": 174.0}, "notes_on_the_results": {"cautions": ["In this cell, the program found no broadening at which the conductivity is level at 300 K.", "The ten checked alloys that were calculated at over 200 µΩ cm came out at 0.5 to 1.4 of their measured values, and mostly too low."]}}, "density_of_states": {"method": "Our sums over the same levels, in r²SCAN without spin, by our plane-wave PAW DFT code, each broadened by exp(−x²/s²) with s = 0.15 eV, and counting both spins.", "known_error": "It wasn't checked against measurements. A measured Sommerfeld coefficient is larger than the bare one, by the electrons' coupling to vibrations and spins.", "at_the_fermi_level_per_ev_and_atom": 0.7}, "notes_on_the_results": {"caution": ["Some or all of this alloy's cells have partly unmixed, into domains about as wide as a cell. So the values can depend on the cell's size, and needn't be a uniform glass's."]}, "run_times": ["r²SCAN ground state and Kubo–Greenwood sums in our DFT code (100 atoms): 339 s on 16 vCPUs (AMD EPYC)."]}